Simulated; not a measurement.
{"series": "exchange with a surface group, as the reaction changes (crystal: InN; face: (0001)-2×2 with N adatoms; cover of the other sites: H; at a surface N adatom)", "what_changes": "the reaction", "about": "These values are gathered from the members' own records, and the series may have further members that aren't given here. A pair of members is compared in the methods that have both. The methods disagree on it if two put it in opposite orders, each by more than any stated margin, and it's otherwise too close to tell if one is within that margin. Signs are counted likewise. A percentage is null where the mean size is within the margin. Agreement between methods doesn't show that they're right.", "quantities": [{"quantity": "the barrier from the lowest earlier minimum on the surface to the saddle, in eV", "methods_and_checks": ["Plane-wave PAW DFT on slabs in the DFT code, with no zero-point terms. A learned potential proposed the structures, r²SCAN+rVV10 converged them, and any other method is a single point on those. This sort of step hasn't been checked against measurements. Where 17 of our saddles' energies from the gas were set against experiments, mostly for small molecules on silicon and metals, r²SCAN+rVV10 was off by 0.38 eV on average (70% of their mean size), and too low in 16. On the same structures the error was 0.30 eV (55%) in rev-vdW-DF2, 0.28 eV (51%) in RPBE. RPBE has no dispersion term, so can put a state that dispersion binds, as it does a large adsorbed molecule, far too high. The methods' agreement is therefore also counted without it."], "members": [{"member": "Al(CH₃)₃(g) + H* → Al(CH₃)₂* + CH₄(g)", "note": "Its own record lists a doubt. Its barrier is out of a deeper well, in which a ligand has passed to the surface.", "r²SCAN+rVV10": 1.76, "HSE06-D3(BJ)": 1.86, "rev-vdW-DF2": 1.67, "RPBE": 1.72}, {"member": "AlCl₃(g) + H* → AlCl₂* + HCl(g)", "note": "Its own record lists a doubt. Its saddle is very loose, or another motion's.", "r²SCAN+rVV10": 3.19, "HSE06-D3(BJ)": 3.35, "rev-vdW-DF2": 2.88, "RPBE": 2.73}, {"member": "B(C₂H₅)₃(g) + H* → B(C₂H₅)₂* + C₂H₆(g)", "note": "Its own record lists a doubt. Its barrier is out of a deeper well, in which a ligand has passed to the surface.", "r²SCAN+rVV10": 1.65, "HSE06-D3(BJ)": 1.79, "rev-vdW-DF2": 1.54, "RPBE": 1.65}, {"member": "Ga(CH₃)₃(g) + H* → Ga(CH₃)₂* + CH₄(g)", "note": "Its own record lists a doubt. Its barrier is out of a deeper well, in which a ligand has passed to the surface.", "r²SCAN+rVV10": 1.79, "HSE06-D3(BJ)": 1.9, "rev-vdW-DF2": 1.7, "RPBE": 1.75}, {"member": "Ga(C₂H₅)₃(g) + H* → Ga(C₂H₅)₂* + C₂H₆(g)", "note": "Only a later part of the step has a saddle."}, {"member": "GaCl₃(g) + H* → GaCl₂* + HCl(g)", "note": "No path was found."}, {"member": "GeH₄(g) + H* → GeH₃* + H₂(g)", "r²SCAN+rVV10": 1.58, "HSE06-D3(BJ)": 1.59, "rev-vdW-DF2": 1.53, "RPBE": 1.47}, {"member": "In(CH₃)₃(g) + H* → In(CH₃)₂* + CH₄(g)", "r²SCAN+rVV10": 1.18, "HSE06-D3(BJ)": 1.21, "rev-vdW-DF2": 0.99, "RPBE": 0.82}, {"member": "Mg(C₅H₅)₂(g) + H* → MgC₅H₅* + C₅H₆(g)", "note": "Only a later part of the step has a saddle."}, {"member": "SiH₂Cl₂(g) + H* → SiH₂Cl* + HCl(g)", "note": "No path was found."}, {"member": "SiH₄(g) + H* → SiH₃* + H₂(g)", "note": "Its own record lists a doubt. Its barrier is out of a deeper well, in which a bond has already changed.", "r²SCAN+rVV10": 3.55, "HSE06-D3(BJ)": 3.79, "rev-vdW-DF2": 3.34, "RPBE": 3.26}, {"member": "Zn(C₂H₅)₂(g) + H* → ZnC₂H₅* + C₂H₆(g)", "note": "Its own record lists a doubt. Its barrier is out of a deeper well, in which a ligand has passed to the surface.", "r²SCAN+rVV10": 1.69, "HSE06-D3(BJ)": 1.82, "rev-vdW-DF2": 1.59, "RPBE": 1.56}], "agreement": {"margin": 0.03, "all methods but RPBE": {"on_each_member's_sign": {"agree": 8, "disagree": 0}, "on_each_pair's_order": {"agree": 25, "disagree": 0, "too_close_to_tell": 3}}, "all methods": {"on_each_member's_sign": {"agree": 8, "disagree": 0}, "on_each_pair's_order": {"agree": 25, "disagree": 1, "too_close_to_tell": 2}}, "HSE06-D3(BJ) against r²SCAN+rVV10": {"on_each_member's_sign": {"agree": 8, "disagree": 0}, "on_each_pair's_order": {"agree": 26, "disagree": 0, "too_close_to_tell": 2}, "mean_difference": 0.115, "mean_absolute_difference_as_percent_of_the_mean_size": 5.6, "mean_absolute_difference_in_changes_between_members_as_percent_of_their_mean_size": 9.6}, "rev-vdW-DF2 against r²SCAN+rVV10": {"on_each_member's_sign": {"agree": 8, "disagree": 0}, "on_each_pair's_order": {"agree": 26, "disagree": 0, "too_close_to_tell": 2}, "mean_difference": -0.144, "mean_absolute_difference_as_percent_of_the_mean_size": 7.0, "mean_absolute_difference_in_changes_between_members_as_percent_of_their_mean_size": 10.9}, "RPBE against r²SCAN+rVV10": {"on_each_member's_sign": {"agree": 8, "disagree": 0}, "on_each_pair's_order": {"agree": 26, "disagree": 1, "too_close_to_tell": 1}, "mean_difference": -0.179, "mean_absolute_difference_as_percent_of_the_mean_size": 8.7, "mean_absolute_difference_in_changes_between_members_as_percent_of_their_mean_size": 22.2}}}, {"quantity": "the largest rise on the whole way from the reactants to the products, any desorption included, in eV", "methods_and_checks": ["Plane-wave PAW DFT on slabs in the DFT code, with no zero-point terms. A learned potential proposed the structures, r²SCAN+rVV10 converged them, and any other method is a single point on those. This sort of step hasn't been checked against measurements. Where 17 of our saddles' energies from the gas were set against experiments, mostly for small molecules on silicon and metals, r²SCAN+rVV10 was off by 0.38 eV on average (70% of their mean size), and too low in 16. On the same structures the error was 0.30 eV (55%) in rev-vdW-DF2, 0.28 eV (51%) in RPBE. RPBE has no dispersion term, so can put a state that dispersion binds, as it does a large adsorbed molecule, far too high. The methods' agreement is therefore also counted without it."], "members": [{"member": "Al(CH₃)₃(g) + H* → Al(CH₃)₂* + CH₄(g)", "note": "Its own record lists a doubt. Its barrier is out of a deeper well, in which a ligand has passed to the surface.", "r²SCAN+rVV10": 1.76, "HSE06-D3(BJ)": 1.86, "rev-vdW-DF2": 1.67, "RPBE": 1.72}, {"member": "AlCl₃(g) + H* → AlCl₂* + HCl(g)", "note": "Its own record lists a doubt.", "r²SCAN+rVV10": 3.52, "HSE06-D3(BJ)": 3.68, "rev-vdW-DF2": 3.12, "RPBE": 2.73}, {"member": "B(C₂H₅)₃(g) + H* → B(C₂H₅)₂* + C₂H₆(g)", "note": "Its own record lists a doubt. Its barrier is out of a deeper well, in which a ligand has passed to the surface.", "r²SCAN+rVV10": 1.65, "HSE06-D3(BJ)": 1.79, "rev-vdW-DF2": 1.54, "RPBE": 1.65}, {"member": "Ga(CH₃)₃(g) + H* → Ga(CH₃)₂* + CH₄(g)", "note": "Its own record lists a doubt. Its barrier is out of a deeper well, in which a ligand has passed to the surface.", "r²SCAN+rVV10": 1.79, "HSE06-D3(BJ)": 1.9, "rev-vdW-DF2": 1.7, "RPBE": 1.75}, {"member": "Ga(C₂H₅)₃(g) + H* → Ga(C₂H₅)₂* + C₂H₆(g)", "note": "Only a later part of the step has a saddle."}, {"member": "GaCl₃(g) + H* → GaCl₂* + HCl(g)", "note": "No path was found."}, {"member": "GeH₄(g) + H* → GeH₃* + H₂(g)", "r²SCAN+rVV10": 1.58, "HSE06-D3(BJ)": 1.59, "rev-vdW-DF2": 1.53, "RPBE": 1.68}, {"member": "In(CH₃)₃(g) + H* → In(CH₃)₂* + CH₄(g)", "r²SCAN+rVV10": 1.18, "HSE06-D3(BJ)": 1.21, "rev-vdW-DF2": 0.99, "RPBE": 1.36}, {"member": "Mg(C₅H₅)₂(g) + H* → MgC₅H₅* + C₅H₆(g)", "note": "Only a later part of the step has a saddle."}, {"member": "SiH₂Cl₂(g) + H* → SiH₂Cl* + HCl(g)", "note": "No path was found."}, {"member": "SiH₄(g) + H* → SiH₃* + H₂(g)", "note": "Its own record lists a doubt. Its barrier is out of a deeper well, in which a bond has already changed.", "r²SCAN+rVV10": 3.55, "HSE06-D3(BJ)": 3.79, "rev-vdW-DF2": 3.34, "RPBE": 3.26}, {"member": "Zn(C₂H₅)₂(g) + H* → ZnC₂H₅* + C₂H₆(g)", "note": "Its own record lists a doubt. Its barrier is out of a deeper well, in which a ligand has passed to the surface.", "r²SCAN+rVV10": 1.69, "HSE06-D3(BJ)": 1.82, "rev-vdW-DF2": 1.59, "RPBE": 1.56}], "agreement": {"margin": 0.03, "all methods but RPBE": {"on_each_member's_sign": {"agree": 8, "disagree": 0}, "on_each_pair's_order": {"agree": 24, "disagree": 0, "too_close_to_tell": 4}}, "all methods": {"on_each_member's_sign": {"agree": 8, "disagree": 0}, "on_each_pair's_order": {"agree": 23, "disagree": 2, "too_close_to_tell": 3}}, "HSE06-D3(BJ) against r²SCAN+rVV10": {"on_each_member's_sign": {"agree": 8, "disagree": 0}, "on_each_pair's_order": {"agree": 25, "disagree": 0, "too_close_to_tell": 3}, "mean_difference": 0.115, "mean_absolute_difference_as_percent_of_the_mean_size": 5.5, "mean_absolute_difference_in_changes_between_members_as_percent_of_their_mean_size": 9.0}, "rev-vdW-DF2 against r²SCAN+rVV10": {"on_each_member's_sign": {"agree": 8, "disagree": 0}, "on_each_pair's_order": {"agree": 25, "disagree": 0, "too_close_to_tell": 3}, "mean_difference": -0.155, "mean_absolute_difference_as_percent_of_the_mean_size": 7.4, "mean_absolute_difference_in_changes_between_members_as_percent_of_their_mean_size": 12.5}, "RPBE against r²SCAN+rVV10": {"on_each_member's_sign": {"agree": 8, "disagree": 0}, "on_each_pair's_order": {"agree": 23, "disagree": 2, "too_close_to_tell": 3}, "mean_difference": -0.126, "mean_absolute_difference_as_percent_of_the_mean_size": 9.4, "mean_absolute_difference_in_changes_between_members_as_percent_of_their_mean_size": 34.1}}}, {"quantity": "the saddle's energy from the gas, in eV", "methods_and_checks": ["Plane-wave PAW DFT on slabs in the DFT code, with no zero-point terms. A learned potential proposed the structures, r²SCAN+rVV10 converged them, and any other method is a single point on those. This sort of step hasn't been checked against measurements. Where 17 of our saddles' energies from the gas were set against experiments, mostly for small molecules on silicon and metals, r²SCAN+rVV10 was off by 0.38 eV on average (70% of their mean size), and too low in 16. On the same structures the error was 0.30 eV (55%) in rev-vdW-DF2, 0.28 eV (51%) in RPBE. RPBE has no dispersion term, so can put a state that dispersion binds, as it does a large adsorbed molecule, far too high. The methods' agreement is therefore also counted without it."], "members": [{"member": "Al(CH₃)₃(g) + H* → Al(CH₃)₂* + CH₄(g)", "note": "Its own record lists a doubt. Its barrier is out of a deeper well, in which a ligand has passed to the surface.", "r²SCAN+rVV10": -0.85, "HSE06-D3(BJ)": -1.0, "rev-vdW-DF2": -0.64, "RPBE": 0.22}, {"member": "AlCl₃(g) + H* → AlCl₂* + HCl(g)", "note": "Its own record lists a doubt. Its saddle is very loose, or another motion's.", "r²SCAN+rVV10": -0.11, "HSE06-D3(BJ)": -0.28, "rev-vdW-DF2": 0.03, "RPBE": 0.72}, {"member": "B(C₂H₅)₃(g) + H* → B(C₂H₅)₂* + C₂H₆(g)", "note": "Its own record lists a doubt. Its barrier is out of a deeper well, in which a ligand has passed to the surface.", "r²SCAN+rVV10": -0.42, "HSE06-D3(BJ)": -0.58, "rev-vdW-DF2": -0.13, "RPBE": 1.23}, {"member": "Ga(CH₃)₃(g) + H* → Ga(CH₃)₂* + CH₄(g)", "note": "Its own record lists a doubt. Its barrier is out of a deeper well, in which a ligand has passed to the surface.", "r²SCAN+rVV10": -0.37, "HSE06-D3(BJ)": -0.48, "rev-vdW-DF2": -0.16, "RPBE": 0.75}, {"member": "Ga(C₂H₅)₃(g) + H* → Ga(C₂H₅)₂* + C₂H₆(g)", "note": "Only a later part of the step has a saddle."}, {"member": "GaCl₃(g) + H* → GaCl₂* + HCl(g)", "note": "No path was found."}, {"member": "GeH₄(g) + H* → GeH₃* + H₂(g)", "r²SCAN+rVV10": 1.24, "HSE06-D3(BJ)": 1.11, "rev-vdW-DF2": 1.28, "RPBE": 1.68}, {"member": "In(CH₃)₃(g) + H* → In(CH₃)₂* + CH₄(g)", "r²SCAN+rVV10": 0.36, "HSE06-D3(BJ)": 0.34, "rev-vdW-DF2": 0.52, "RPBE": 1.36}, {"member": "Mg(C₅H₅)₂(g) + H* → MgC₅H₅* + C₅H₆(g)", "note": "Only a later part of the step has a saddle."}, {"member": "SiH₂Cl₂(g) + H* → SiH₂Cl* + HCl(g)", "note": "No path was found."}, {"member": "SiH₄(g) + H* → SiH₃* + H₂(g)", "note": "Its own record lists a doubt. Its barrier is out of a deeper well, in which a bond has already changed.", "r²SCAN+rVV10": 2.11, "HSE06-D3(BJ)": 2.12, "rev-vdW-DF2": 2.03, "RPBE": 2.43}, {"member": "Zn(C₂H₅)₂(g) + H* → ZnC₂H₅* + C₂H₆(g)", "note": "Its own record lists a doubt. Its barrier is out of a deeper well, in which a ligand has passed to the surface.", "r²SCAN+rVV10": -0.13, "HSE06-D3(BJ)": -0.21, "rev-vdW-DF2": 0.26, "RPBE": 1.4}], "agreement": {"margin": 0.03, "all methods but RPBE": {"on_each_member's_sign": {"agree": 6, "disagree": 1, "too_close_to_tell": 1}, "on_each_pair's_order": {"agree": 26, "disagree": 0, "too_close_to_tell": 2}}, "all methods": {"on_each_member's_sign": {"agree": 3, "disagree": 5}, "on_each_pair's_order": {"agree": 23, "disagree": 3, "too_close_to_tell": 2}}, "HSE06-D3(BJ) against r²SCAN+rVV10": {"on_each_member's_sign": {"agree": 8, "disagree": 0}, "on_each_pair's_order": {"agree": 27, "disagree": 0, "too_close_to_tell": 1}, "mean_difference": -0.101, "mean_absolute_difference_as_percent_of_the_mean_size": 14.8, "mean_absolute_difference_in_changes_between_members_as_percent_of_their_mean_size": 7.0}, "rev-vdW-DF2 against r²SCAN+rVV10": {"on_each_member's_sign": {"agree": 6, "disagree": 1, "too_close_to_tell": 1}, "on_each_pair's_order": {"agree": 26, "disagree": 0, "too_close_to_tell": 2}, "mean_difference": 0.17, "mean_absolute_difference_as_percent_of_the_mean_size": 27.2, "mean_absolute_difference_in_changes_between_members_as_percent_of_their_mean_size": 15.4}, "RPBE against r²SCAN+rVV10": {"on_each_member's_sign": {"agree": 3, "disagree": 5}, "on_each_pair's_order": {"agree": 23, "disagree": 3, "too_close_to_tell": 2}, "mean_difference": 0.995, "mean_absolute_difference_as_percent_of_the_mean_size": 142.4, "mean_absolute_difference_in_changes_between_members_as_percent_of_their_mean_size": 50.3}}}, {"quantity": "the adsorption energy, in eV", "methods_and_checks": ["Plane-wave PAW DFT on slabs in the DFT code, with no zero-point terms. A learned potential proposed the structures, r²SCAN+rVV10 converged them, and any other method is a single point on those. This sort of step hasn't been checked against measurements. Where 17 of our saddles' energies from the gas were set against experiments, mostly for small molecules on silicon and metals, r²SCAN+rVV10 was off by 0.38 eV on average (70% of their mean size), and too low in 16. On the same structures the error was 0.30 eV (55%) in rev-vdW-DF2, 0.28 eV (51%) in RPBE. RPBE has no dispersion term, so can put a state that dispersion binds, as it does a large adsorbed molecule, far too high. The methods' agreement is therefore also counted without it."], "members": [{"member": "Al(CH₃)₃(g) + H* → Al(CH₃)₂* + CH₄(g)", "note": "Its own record lists a doubt. In its adsorbed state a bond of the surface's own has already changed. Its barrier is out of a deeper well, in which a ligand has passed to the surface.", "r²SCAN+rVV10": -1.97, "HSE06-D3(BJ)": -2.18, "rev-vdW-DF2": -1.64, "RPBE": -0.76}, {"member": "AlCl₃(g) + H* → AlCl₂* + HCl(g)", "note": "Its own record lists a doubt. In its adsorbed state a bond of the surface's own has already changed.", "r²SCAN+rVV10": -3.29, "HSE06-D3(BJ)": -3.63, "rev-vdW-DF2": -2.84, "RPBE": -2.0}, {"member": "B(C₂H₅)₃(g) + H* → B(C₂H₅)₂* + C₂H₆(g)", "note": "Its own record lists a doubt. In its adsorbed state a bond of the surface's own has already changed. Its barrier is out of a deeper well, in which a ligand has passed to the surface.", "r²SCAN+rVV10": -1.48, "HSE06-D3(BJ)": -1.71, "rev-vdW-DF2": -1.29, "RPBE": -0.02}, {"member": "Ga(CH₃)₃(g) + H* → Ga(CH₃)₂* + CH₄(g)", "note": "Its own record lists a doubt. In its adsorbed state a bond of the surface's own has already changed. Its barrier is out of a deeper well, in which a ligand has passed to the surface.", "r²SCAN+rVV10": -0.85, "HSE06-D3(BJ)": -0.94, "rev-vdW-DF2": -0.51, "RPBE": 0.44}, {"member": "Ga(C₂H₅)₃(g) + H* → Ga(C₂H₅)₂* + C₂H₆(g)", "note": "Its own record lists a doubt. In its adsorbed state a bond of the surface's own has already changed. Its path starts with one bond already parted, for which no saddle was located. Its barrier is out of a deeper well, in which a ligand has passed to the surface.", "r²SCAN+rVV10": -1.65, "HSE06-D3(BJ)": -1.84, "rev-vdW-DF2": -1.26, "RPBE": 0.09}, {"member": "GaCl₃(g) + H* → GaCl₂* + HCl(g)", "note": "In its adsorbed state a bond of the surface's own has already changed.", "r²SCAN+rVV10": -3.14, "HSE06-D3(BJ)": -3.43, "rev-vdW-DF2": -2.67, "RPBE": -1.8}, {"member": "GeH₄(g) + H* → GeH₃* + H₂(g)", "r²SCAN+rVV10": -0.34, "HSE06-D3(BJ)": -0.43, "rev-vdW-DF2": -0.24, "RPBE": 0.21}, {"member": "In(CH₃)₃(g) + H* → In(CH₃)₂* + CH₄(g)", "r²SCAN+rVV10": -0.82, "HSE06-D3(BJ)": -0.87, "rev-vdW-DF2": -0.47, "RPBE": 0.54}, {"member": "Mg(C₅H₅)₂(g) + H* → MgC₅H₅* + C₅H₆(g)", "note": "Its own record lists a doubt. In its adsorbed state a bond of the surface's own has already changed. Its path starts with one bond already parted, for which no saddle was located. Its path starts with a bond already parted, so its barrier may be only a later part's.", "r²SCAN+rVV10": -1.2, "HSE06-D3(BJ)": -1.44, "rev-vdW-DF2": -0.96, "RPBE": 0.38}, {"member": "SiH₂Cl₂(g) + H* → SiH₂Cl* + HCl(g)", "r²SCAN+rVV10": -0.48, "HSE06-D3(BJ)": -0.62, "rev-vdW-DF2": -0.35, "RPBE": 0.4}, {"member": "SiH₄(g) + H* → SiH₃* + H₂(g)", "note": "Its own record lists a doubt. Its barrier is out of a deeper well, in which a bond has already changed.", "r²SCAN+rVV10": -0.33, "HSE06-D3(BJ)": -0.42, "rev-vdW-DF2": -0.24, "RPBE": 0.21}, {"member": "Zn(C₂H₅)₂(g) + H* → ZnC₂H₅* + C₂H₆(g)", "note": "Its own record lists a doubt. Its barrier is out of a deeper well, in which a ligand has passed to the surface.", "r²SCAN+rVV10": -0.97, "HSE06-D3(BJ)": -1.04, "rev-vdW-DF2": -0.63, "RPBE": 0.46}], "agreement": {"margin": 0.03, "all methods but RPBE": {"on_each_member's_sign": {"agree": 12, "disagree": 0}, "on_each_pair's_order": {"agree": 63, "disagree": 0, "too_close_to_tell": 3}}, "all methods": {"on_each_member's_sign": {"agree": 3, "disagree": 8, "too_close_to_tell": 1}, "on_each_pair's_order": {"agree": 48, "disagree": 14, "too_close_to_tell": 4}}, "HSE06-D3(BJ) against r²SCAN+rVV10": {"on_each_member's_sign": {"agree": 12, "disagree": 0}, "on_each_pair's_order": {"agree": 64, "disagree": 0, "too_close_to_tell": 2}, "mean_difference": -0.169, "mean_absolute_difference_as_percent_of_the_mean_size": 12.3, "mean_absolute_difference_in_changes_between_members_as_percent_of_their_mean_size": 9.8}, "rev-vdW-DF2 against r²SCAN+rVV10": {"on_each_member's_sign": {"agree": 12, "disagree": 0}, "on_each_pair's_order": {"agree": 63, "disagree": 0, "too_close_to_tell": 3}, "mean_difference": 0.285, "mean_absolute_difference_as_percent_of_the_mean_size": 20.7, "mean_absolute_difference_in_changes_between_members_as_percent_of_their_mean_size": 13.8}, "RPBE against r²SCAN+rVV10": {"on_each_member's_sign": {"agree": 3, "disagree": 8, "too_close_to_tell": 1}, "on_each_pair's_order": {"agree": 48, "disagree": 14, "too_close_to_tell": 4}, "mean_difference": 1.22, "mean_absolute_difference_as_percent_of_the_mean_size": 88.8, "mean_absolute_difference_in_changes_between_members_as_percent_of_their_mean_size": 37.5}}}, {"quantity": "the reaction energy, in eV", "methods_and_checks": ["Plane-wave PAW DFT on slabs in the DFT code, with no zero-point terms. A learned potential proposed the structures, r²SCAN+rVV10 converged them, and any other method is a single point on those. This sort of step hasn't been checked against measurements. Where 17 of our saddles' energies from the gas were set against experiments, mostly for small molecules on silicon and metals, r²SCAN+rVV10 was off by 0.38 eV on average (70% of their mean size), and too low in 16. On the same structures the error was 0.30 eV (55%) in rev-vdW-DF2, 0.28 eV (51%) in RPBE. RPBE has no dispersion term, so can put a state that dispersion binds, as it does a large adsorbed molecule, far too high. The methods' agreement is therefore also counted without it."], "members": [{"member": "Al(CH₃)₃(g) + H* → Al(CH₃)₂* + CH₄(g)", "note": "Its own record lists a doubt. Its barrier is out of a deeper well, in which a ligand has passed to the surface.", "r²SCAN+rVV10": -1.31, "HSE06-D3(BJ)": -1.38, "rev-vdW-DF2": -1.21, "RPBE": -0.87}, {"member": "AlCl₃(g) + H* → AlCl₂* + HCl(g)", "note": "Its own record lists a doubt.", "r²SCAN+rVV10": 0.22, "HSE06-D3(BJ)": 0.06, "rev-vdW-DF2": 0.27, "RPBE": 0.63}, {"member": "B(C₂H₅)₃(g) + H* → B(C₂H₅)₂* + C₂H₆(g)", "note": "Its own record lists a doubt. In RPBE another of its products lies lower. Its barrier is out of a deeper well, in which a ligand has passed to the surface.", "r²SCAN+rVV10": -1.49, "HSE06-D3(BJ)": -1.59, "rev-vdW-DF2": -1.36, "RPBE": -0.78}, {"member": "Ga(CH₃)₃(g) + H* → Ga(CH₃)₂* + CH₄(g)", "note": "Its own record lists a doubt. Its barrier is out of a deeper well, in which a ligand has passed to the surface.", "r²SCAN+rVV10": -0.91, "HSE06-D3(BJ)": -0.98, "rev-vdW-DF2": -0.86, "RPBE": -0.55}, {"member": "Ga(C₂H₅)₃(g) + H* → Ga(C₂H₅)₂* + C₂H₆(g)", "note": "Its own record lists a doubt. Its barrier is out of a deeper well, in which a ligand has passed to the surface.", "r²SCAN+rVV10": -1.27, "HSE06-D3(BJ)": -1.36, "rev-vdW-DF2": -1.11, "RPBE": -0.46}, {"member": "GaCl₃(g) + H* → GaCl₂* + HCl(g)", "r²SCAN+rVV10": 0.13, "HSE06-D3(BJ)": 0.01, "rev-vdW-DF2": 0.2, "RPBE": 0.59}, {"member": "GeH₄(g) + H* → GeH₃* + H₂(g)", "r²SCAN+rVV10": 0.02, "HSE06-D3(BJ)": -0.04, "rev-vdW-DF2": 0.0, "RPBE": 0.26}, {"member": "In(CH₃)₃(g) + H* → In(CH₃)₂* + CH₄(g)", "r²SCAN+rVV10": -0.85, "HSE06-D3(BJ)": -0.9, "rev-vdW-DF2": -0.78, "RPBE": -0.43}, {"member": "Mg(C₅H₅)₂(g) + H* → MgC₅H₅* + C₅H₆(g)", "note": "Its own record lists a doubt. Its path starts with a bond already parted, so its barrier may be only a later part's.", "r²SCAN+rVV10": 0.75, "HSE06-D3(BJ)": 0.61, "rev-vdW-DF2": 0.6, "RPBE": 0.73}, {"member": "SiH₂Cl₂(g) + H* → SiH₂Cl* + HCl(g)", "r²SCAN+rVV10": -0.22, "HSE06-D3(BJ)": -0.39, "rev-vdW-DF2": -0.11, "RPBE": 0.3}, {"member": "SiH₄(g) + H* → SiH₃* + H₂(g)", "note": "Its own record lists a doubt. Its barrier is out of a deeper well, in which a bond has already changed.", "r²SCAN+rVV10": -0.55, "HSE06-D3(BJ)": -0.6, "rev-vdW-DF2": -0.51, "RPBE": -0.25}, {"member": "Zn(C₂H₅)₂(g) + H* → ZnC₂H₅* + C₂H₆(g)", "note": "Its own record lists a doubt. Its barrier is out of a deeper well, in which a ligand has passed to the surface.", "r²SCAN+rVV10": -0.98, "HSE06-D3(BJ)": -0.99, "rev-vdW-DF2": -0.9, "RPBE": -0.72}], "agreement": {"margin": 0.03, "all methods but RPBE": {"on_each_member's_sign": {"agree": 10, "disagree": 0, "too_close_to_tell": 2}, "on_each_pair's_order": {"agree": 64, "disagree": 0, "too_close_to_tell": 2}}, "all methods": {"on_each_member's_sign": {"agree": 9, "disagree": 2, "too_close_to_tell": 1}, "on_each_pair's_order": {"agree": 59, "disagree": 4, "too_close_to_tell": 3}}, "HSE06-D3(BJ) against r²SCAN+rVV10": {"on_each_member's_sign": {"agree": 10, "disagree": 0, "too_close_to_tell": 2}, "on_each_pair's_order": {"agree": 64, "disagree": 0, "too_close_to_tell": 2}, "mean_difference": -0.0908, "mean_absolute_difference_as_percent_of_the_mean_size": 12.5, "mean_absolute_difference_in_changes_between_members_as_percent_of_their_mean_size": 6.8}, "rev-vdW-DF2 against r²SCAN+rVV10": {"on_each_member's_sign": {"agree": 11, "disagree": 0, "too_close_to_tell": 1}, "on_each_pair's_order": {"agree": 66, "disagree": 0}, "mean_difference": 0.0575, "mean_absolute_difference_as_percent_of_the_mean_size": 11.8, "mean_absolute_difference_in_changes_between_members_as_percent_of_their_mean_size": 10.1}, "RPBE against r²SCAN+rVV10": {"on_each_member's_sign": {"agree": 10, "disagree": 1, "too_close_to_tell": 1}, "on_each_pair's_order": {"agree": 61, "disagree": 4, "too_close_to_tell": 1}, "mean_difference": 0.409, "mean_absolute_difference_as_percent_of_the_mean_size": 56.9, "mean_absolute_difference_in_changes_between_members_as_percent_of_their_mean_size": 29.2}}}]}